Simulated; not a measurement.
{"formula": "FeAl2", "space_group": "Fddd", "property": "dielectric response", "method": {"name": "r²SCAN finite displacements for the vibrations and the Born charges, by forces and Berry phases, and HSE06 perturbation theory for the electronic permittivity, at 0 K, in its magnetic order", "program": "dft", "known_error": "In our tests of this method on magnetic insulators in which HSE06 gave a value, most of them with a U, the electronic permittivity was typically 5% from the measured one (12 crystals, whose mean errors reached 10%), and the static one typically 7% (15, many measured at room temperature, whose mean errors reached 21%)."}, "notes": ["Perturbation theory here doesn't take r²SCAN with spin, so the electronic permittivity is HSE06's, on the same structure.", "The indices and the reflectance, at normal incidence, hold well below the gap and above the vibrations, and the polarisability is by Clausius and Mossotti's relation. A single permittivity is a mean over directions, and the single index and the reflectance follow from the mean electronic permittivity. The principal indices are listed lowest first, and the birefringence is their spread.", "Tensors have x along a and y in the plane of a and b, and a Born tensor is that of the atom at its site's listed position, with a row for each direction of the field.", "The listed frequencies are harmonic, at Γ and transverse, with each degenerate set given once. Stability away from Γ wasn't calculated.", "The remaining notes are on the crystal's structure and ground state.", "r²SCAN puts the magnetic metals Cr, Fe and Co too low in energy beside many of their compounds, so one that has been made can seem unstable, most of all where that element is among its competing phases.", "In an intermetallic compound, boride, carbide or silicide of a transition metal, the gap in r²SCAN can be too wide as well as too narrow.", "r²SCAN can choose the wrong magnetic order, or give one to a crystal that really has none."], "caution": "Some of these results are doubtful; see the notes after them.", "values": {"static_permittivity": 59.5, "electronic_permittivity": 33.6, "ionic_permittivity": 25.9, "refractive_index": 5.8, "principal_refractive_indices": [5.483, 5.79, 6.107], "birefringence": 0.625, "reflectance_below_the_gap": 0.498, "electronic_polarisability_Å3_per_formula_unit": 8.55, "static_permittivity_tensor": [[76.0, 0, 0], [0, 52.6, 0], [0, 0, 49.9]], "electronic_permittivity_tensor": [[33.5, 0, 0], [0, 30.1, 0], [0, 0, 37.3]], "born_charges_e": [{"site": "Fe", "mean": -5.68, "tensor": [[-6.1, 0, 0], [0, -5.85, 0], [0, 0, -5.1]]}, {"site": "Al", "mean": 2.84, "tensor": [[3.05, 0, -0.43], [0, 2.93, 0], [-0.3, 0, 2.55]]}], "infrared_active_frequencies_cm-1": [133, 264, 293, 297, 402], "permittivity_that_each_adds": [9.45, 7.5, 4.72, 3.74, 0.44], "other_optical_frequencies_cm-1": [185, 191, 239, 247, 262, 348, 357, 385, 429, 494], "highest_polar_longitudinal_frequency_cm-1": 413}, "measured": ["Measured on FeAl2 (P-1): refractive index 1.74 (at 515 nm, interference layer reflectometry)."], "structure": {"origin_choice": 2, "cell": {"a": 4.653, "b": 7.807, "c": 8.612}, "sites": [["Fe", "8a", 0.125, 0.125, 0.125], ["Al", "16f", 0.125, 0.4511, 0.125]], "relaxed_in": "r²SCAN", "starting_structure": "a calculated one from the Alexandria database"}, "ground_state": {"method": "r²SCAN", "program": "dft", "energy_above_hull_meV_per_atom": 31, "magnetic_order": "antiferromagnetic"}, "notes_on_the_results": {"notes": ["Of the 25.9 that the ions add to the mean permittivity, 9.45 comes from the vibration at 133 cm⁻¹ (kinetic energy 81% Al and 19% Fe), 7.50 from that at 264 cm⁻¹ (51% Al and 49% Fe) and 4.72 from that at 293 cm⁻¹ (70% Al and 30% Fe). The polar vibrations' mean frequency, weighted by what each adds and taken over inverse squares, is 187 cm⁻¹.", "The lowest optical vibration's kinetic energy is 81% Al and 19% Fe, and the highest one's 100% Al.", "Where the gap without exact exchange is narrow or closed, as it is here, HSE06's electronic permittivity can be far off.", "The structure's symmetry forbids piezoelectricity.", "A comparison in PBEsol, with a U of 3.5 eV on Fe, on the crystal relaxed again, gave no result. In PBEsol+U the crystal has no gap, so it screens a steady field completely. That relaxation, and any run in PBEsol with phonons or Berry phases, count in this record's times, but not in its values.", "The remaining notes are on the crystal's structure and ground state.", "The crystal lies 31 meV per atom above another structure of this formula, one built by analogy with a form of RuAl₂, in space group I4/mmm."]}, "run_times": {"this_property": ["r²SCAN finite-difference Γ-point phonons with their ground state (6 atoms, 8×8×8 k-mesh, spin-polarised): 3.7 min on 16 vCPUs (AMD EPYC).", "r²SCAN single point with Berry-phase polarisation, 4 runs (6 atoms, 8×8×8 k-mesh, spin-polarised): 74 s to 1.9 min each on 4 vCPUs (AMD EPYC), summing to 6.7 min.", "r²SCAN single point with Berry-phase polarisation, 3 runs (6 atoms, 8×8×8 k-mesh, spin-polarised): 50 to 87 s each on 16 vCPUs (AMD EPYC), summing to 3.2 min.", "HSE06 single point (6 atoms, 5×5×5 k-mesh, spin-polarised): 33 s on 16 vCPUs (AMD EPYC).", "HSE06 DFPT permittivity and Born charges with their ground state (6 atoms, 5×5×5 k-mesh, 1,440-point k-mesh for the field's response in a reduced basis, 3,584-point k-mesh for the sum of the electric susceptibility, 3×3×3 k-mesh for the exact exchange in that response, spin-polarised): 45 min on 16 vCPUs (AMD EPYC).", "PBEsol+U single point, 9 runs (6 atoms, spin-polarised): from 6 s (5×5×5 k-mesh) to 29 s (1,215 k-points) on 4 vCPUs (AMD EPYC), summing to 1.7 min.", "PBEsol+U search for the lowest filling of the orbitals, 2 runs (6 atoms, 32 k-points, spin-polarised, light settings): 4 to 5 s each on 4 vCPUs (AMD EPYC).", "PBEsol+U relaxation (6 atoms, 8×8×8 k-mesh, spin-polarised, 6 steps): 11 s on 16 vCPUs (AMD EPYC).", "PBEsol+U single point with band energies, 3 runs (6 atoms, 1,215 k-points, spin-polarised): from 19 s (bands at 428 k-points) to 23 s (bands at 705 k-points) on 16 vCPUs (AMD EPYC), summing to 64 s.", "PBEsol+U single point with band energies, 2 runs (6 atoms, 1,215 k-points, spin-polarised): 20 s (bands at 22 k-points) and 22 s (bands at 15 k-points) on 4 vCPUs (AMD EPYC).", "Together these used 15 vCPU-hours."]}}